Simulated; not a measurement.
{"formula": "V4Zn5", "space_group": "I4/mmm", "property": "magnetic ground state among collinear orders", "method": {"name": "r²SCAN", "program": "dft", "known_error": "On metals of V to Ni other than oxides and halides in our tests, it told rightly whether a magnet has a net moment or is an antiferromagnet in 82 of 96, made strong magnets' net moments 14% too large on average, and gave moments to 13 of 22 that have no magnetic order."}, "notes": ["The moments are spins alone, and a site's is that within a sphere whose radius is about 0.4 of its atom's shortest bond."], "caution": "Some of these results are doubtful; see the notes after them.", "values": {"magnetic_order": "antiferromagnetic", "kind_of_order_is_decided_in_this_method": true, "net_moment_μB_per_formula_unit": 0.0, "site_moments_μB": {"V": [0.83, -0.83]}, "list_of_orders": [{"order": "the ground state's order (spins opposed in all of the V–V pairs at 2.52 Å, none at 3.20 Å, none at 4.22 Å and all at 4.24 Å)", "energy_meV_per_magnetic_atom": -2.1}, {"order": "parallel spins (0.2 μB on V)", "energy_meV_per_magnetic_atom": 0}, {"order": "spins opposed in all of the V–V pairs at 2.52 Å, none at 3.20 Å, none at 4.22 Å and none at 4.24 Å (0.4 μB on V)", "energy_meV_per_magnetic_atom": 0.1}, {"order": "spins opposed in all of the V–V pairs at 2.52 Å, none at 3.20 Å, none at 4.22 Å and half at 4.24 Å (0.5 μB on V)", "energy_meV_per_magnetic_atom": 0.9}]}, "structure": {"cell": {"a": 8.728, "c": 3.244}, "sites": [["V", "8i", 0.3421, 0, 0], ["Zn", "2a", 0, 0, 0], ["Zn", "8h", 0.3304, 0.3304, 0]], "relaxed_in": "r²SCAN", "starting_structure": "a calculated one from the Materials Project"}, "ground_state": {"method": "r²SCAN", "program": "dft", "energy_above_hull_meV_per_atom": 39}, "notes_on_the_results": {"notes": ["By their coarse meshes of k-points, the list's energies can be several meV off.", "Spins are opposed in all of the V–V pairs at 2.54 Å and in none at 2.76 Å. DFT often gives a metal weak moments that the real one lacks, so this one's may not be real.", "This is the lowest state found from 14 collinear starts. The list's distances and energies, per V, are from rougher runs with fewer k-points, on the structure relaxed from parallel spins. With the two compared states relaxed and with the full k-points, this state lies 4.6 meV per V below parallel spins. The list leaves out further states, from +3.1 up."]}}